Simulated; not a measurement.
{"formula": "Li4Sr3Sb4", "space_group": "Immm", "property": "Bader charges", "method": {"name": "r²SCAN+rVV10, with Bader's analysis of the density", "program": "our DFT code", "known_error": "In our tests on over 100 crystals, our DFT code's and VASP's mean charges of an element differed by 0.01 e in the median, and by about 0.3 e at most, in perchlorates, where our DFT code's match a calculation with all the electrons."}, "notes": ["Sites are numbered by element in the order of the structure's list, and are given only where an element's atoms differ by 0.05 e or more.", "A Bader charge is not an oxidation state: in a salt it's usually smaller, and in an alloy it also counts how the atoms share the space.", "Our own script averages the atoms' charges, and gives any maximum of the density on a bond between two like atoms of a non-metal or metalloid to those atoms.", "Electrons between the atoms, as in an electride, count as an atom's unless the density has a maximum there.", "The values leave out spin–orbit coupling."], "values": {"mean_charges_e": {"Li": 0.86, "Sr": 1.38, "Sb": -1.89}, "charges_of_unlike_sites_e": {"Sb1": -1.51, "Sb2": -2.28}, "mean_basin_volumes_Å3": {"Li": 4.0, "Sr": 20.8, "Sb": 51.4}}, "structure": {"cell": {"a": 4.808, "b": 7.471, "c": 15.8}, "sites": [["Li", "8l", 0, 0.3065, 0.3241], ["Sr", "2a", 0, 0, 0], ["Sr", "4j", 0.5, 0, 0.3694], ["Sb", "4h", 0, 0.1904, 0.5], ["Sb", "4i", 0, 0, 0.2134]], "relaxed_in": "r²SCAN+rVV10", "starting_structure": "a measured one from the Crystallography Open Database"}, "ground_state": {"method": "r²SCAN+rVV10", "program": "our DFT code", "energy_above_hull_meV_per_atom": 0, "magnetic_order": "none"}, "run_times": {"this_property": ["Our DFT code, r²SCAN+rVV10 single point with Bader charges (11 atoms, 320 k-points): 10 s on 16 vCPUs (AMD EPYC)."]}}